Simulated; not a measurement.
{"formula": "Fe2PtCl8", "space_group": "C2/m", "property": "relaxed structure and formation energy", "method": {"name": "r²SCAN+U+rVV10 (U = 2.5 eV on Fe)", "program": "dft", "known_error": "On oxides and halides with a U in our tests, it missed measured formation enthalpies by 0.03 eV per atom and volumes by 2% on average. Its competing phases and elements may have used any of our builds. Put on one zero, their energies agreed within 0.13 meV per atom in nine of ten, but about one magnetic run in fifty ended in another state."}, "notes": ["A learned potential took the relaxation's first steps, and DFT finished it. No distortion of lower symmetry was looked for, except any that an order of spins or orbitals brings, so the crystal may be unstable against one.", "The values with spin–orbit coupling rest on a further run, with no atom moved and the spins started along c. All the others leave it out.", "The hull is built from a list of measured and predicted phases of these elements, in the same method. Most of those were relaxed by a learned potential and then loosely by DFT, which in a few left the potential's cell as it was.", "The energies of the metals with a U, and of O₂, F₂ and Cl₂, each have a shift that is fitted to measured formation enthalpies.", "A label such as Cl1 counts that element's sites, in the structure's order.", "The formation energy is relative to Fe's fitted energy, fcc Pt and Cl₂'s fitted energy.", "Our list of phases has no other structure of this formula, so none was compared.", "Its gap is called direct or indirect in the zone of the magnetic cell, which is twice as large as the crystal's primitive cell and folds its bands.", "In our tests on five chlorides and bromides, the gap in r²SCAN with a U was up to 1.5 eV too narrow.", "With spin–orbit coupling a gap in r²SCAN+U+rVV10 is usually too narrow, so it needn't be nearer the real one than the gap without.", "r²SCAN+U+rVV10 can choose the wrong magnetic order, or give one to a crystal that really has none."], "values": {"formation_energy_eV_per_atom": -0.823, "energy_above_hull_meV_per_atom": 134, "band_gap_eV": 1.93, "gap_is_direct": true, "least_direct_gap_eV": 1.93, "density_g_per_cm3": 3.39, "volume_Å3_per_atom": 26.31, "magnetic_order": "antiferromagnetic", "kind_of_order_is_decided_in_this_method": true, "net_moment_μB_per_formula_unit": 0.0, "formation_energy_with_spin_orbit_eV_per_atom": -0.818, "band_gap_with_spin_orbit_eV": 1.69, "dimensions_of_bonding": 0, "is_polar": false, "nearest_neighbours_Å": {"Fe–Cl": 2.14, "Pt–Cl": 2.31}, "neighbours": {"Fe": "4 Cl (1 at 2.14, 1 at 2.16 and 2 at 2.32 Å) [FeCl₄ tetrahedron, angles 87 to 116°]", "Pt": "4 Cl at 2.31 Å [PtCl₄ square]", "Cl1": "1 Fe at 2.16 Å", "Cl2": "1 Fe at 2.14 Å", "Cl3": "1 Pt at 2.31 Å and 1 Fe at 2.32 Å (Pt–Cl–Fe 81°)"}, "shortest_distances_of_other_pairs_Å": {"Fe–Pt": 3.02}, "lowest_mixture_of_other_formulas": [{"formula": "FePtCl6", "space_group": "P-31c", "share_of_atoms": 0.727, "formation_energy_eV_per_atom": -0.86, "structure_is_from": "OQMD"}, {"formula": "FeCl2", "space_group": "C2/m", "share_of_atoms": 0.273, "formation_energy_eV_per_atom": -1.217, "structure_is_from": "the Materials Project"}], "energy_above_that_mixture_meV_per_atom": 134}, "structure": {"cell": {"a": 12.664, "b": 6.719, "c": 6.808, "beta": 92.22}, "sites": [["Fe", "4i", 0.1745, 0, 0.3149], ["Pt", "2a", 0, 0, 0], ["Cl", "4i", 0.2122, 0, 0.6273], ["Cl", "4i", 0.3059, 0, 0.1261], ["Cl", "8j", 0.0484, 0.2382, 0.231]], "relaxed_in": "r²SCAN+U+rVV10 (U = 2.5 eV on Fe)", "before_relaxation": {"source": "a calculated one from the Alexandria database", "space_group": "C2/m", "cell": {"a": 13.15, "b": 7.882, "c": 7.289, "beta": 95.66}, "sites": [["Fe", "4i", 0.1823, 0, 0.3063], ["Pt", "2a", 0, 0, 0], ["Cl", "4i", 0.2113, 0, 0.6023], ["Cl", "4i", 0.3165, 0, 0.1618], ["Cl", "8j", 0.0654, 0.2075, 0.2052]]}}, "notes_on_the_results": {"notes": ["Through its 4 Cl, Fe shares an edge with 1 Pt. Through its 4 Cl, Pt shares edges with 2 Fe.", "The strongest bonds, judged by their lengths, form separate Fe₂PtCl₈ groups, and the shortest contact between those is Cl–Cl at 3.52 Å.", "Occupations of the d shells' natural orbitals, out of 1 for each spin, with U = 2.5 eV on Fe: Fe, majority 1.00 × 3, 0.99 × 2 and minority 0.28, 0.25, 0.22, 0.14, 0.10."]}, "run_times": {"relaxation_and_ground_state": ["The learned potential PET-OMat, first guess at the structure, which DFT may not use (11 atoms): 12 s on 4 vCPUs (AMD EPYC).", "r²SCAN+U+rVV10 single point, 8 runs (11 atoms): from 14 s (36 k-points, light settings) to 21 s (36 k-points, spin-polarised) on 4 vCPUs (Intel Xeon), summing to 2.4 min.", "r²SCAN+U+rVV10 single point, 16 runs (spin-polarised, light settings): from 7 s (22 atoms, 18 k-points) to 31 s (22 atoms, 24 k-points) on 16 vCPUs (Intel Xeon), summing to 4.2 min.", "r²SCAN+U+rVV10 relaxation, 5 runs (spin-polarised): from 12 s (11 atoms, 144 k-points, 2 steps) to 83 s (22 atoms, 72 k-points, 6 steps) on 16 vCPUs, summing to 2.8 min.", "r²SCAN+U+rVV10 single point with band energies, 3 runs (22 atoms, spin-polarised): from 16 s (16 k-points, bands at 14 k-points) to 52 s (72 k-points, bands at 48 k-points) on 16 vCPUs (Intel Xeon), summing to 2.0 min.", "r²SCAN+U+rVV10+SOC single point with band energies, 2 runs (22 atoms, 16 k-points): 32 s (with a search for the band edges over many further k-points) and 37 s (bands at 14 k-points) on 16 vCPUs (Intel Xeon).", "Together these used 2.9 vCPU-hours."]}}